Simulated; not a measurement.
{"formula": "Na4NiPd3O8", "space_group": "C2/m", "property": "band gap", "method": {"name": "HSE06, without phonons or spin–orbit coupling", "program": "dft", "known_error": "In our tests on 44 magnetic insulators of 3d metals, HSE06 missed the measured gap, mostly an edge of absorption, by 0.7 eV on average, and was usually too wide."}, "notes": ["HSE06 can hold up moments and open a false gap in a compound that is really a metal, as many with one d electron or a mixed valence are.", "The remaining notes are on the crystal's structure and ground state.", "r²SCAN+U can choose the wrong magnetic order, or give one to a crystal that really has none."], "values": {"band_gap_eV": 1.29, "gap_type": null, "least_direct_gap_eV": null, "sizes_of_the_largest_moments_within_atomic_spheres_μB": {"Ni": 1.71}}, "structure": {"cell": {"a": 11.444, "b": 6.04, "c": 6.17, "beta": 122.58}, "sites": [["Na", "2a", 0, 0, 0], ["Na", "2b", 0, 0.5, 0], ["Na", "4f", 0.25, 0.25, 0.5], ["Ni", "2c", 0, 0, 0.5], ["Pd", "2d", 0, 0.5, 0.5], ["Pd", "4e", 0.25, 0.25, 0], ["O", "4i", 0.2239, 0, 0.1871], ["O", "4i", 0.2411, 0, 0.7701], ["O", "8j", 0.0381, 0.255, 0.7524]], "relaxed_in": "r²SCAN+U (U = 2.4 eV on Ni)", "starting_structure": "a calculated one from the Alexandria database"}, "ground_state": {"method": "r²SCAN+U", "program": "dft", "energy_above_hull_meV_per_atom": 51, "band_gap_eV": 0.22, "magnetic_order": "antiferromagnetic"}, "notes_on_the_results": {"notes": ["Whether the gap is direct is left open, since the calculated cell, of 32 atoms, is nearly 4 copies of a smaller one, whose bands it folds together."]}, "run_times": {"this_property": ["HSE06 single point with band energies, 2 runs (32 atoms, 24 k-points, spin-polarised): 2.9 min (bands at 5 k-points) and 3.3 min (bands at 7 k-points) on 16 vCPUs (Intel Xeon)."]}}